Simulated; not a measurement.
{"formula": "C19H19FeN", "space_group": "P2_1", "property": "spin–orbit splittings at the band edges", "method": {"name": "r²SCAN with spin–orbit coupling", "program": "dft", "known_error": "In our tests on 11 semiconductors with no atom heavier than tellurium, r²SCAN's split-off energies were typically 5% under the measured ones (in Carrier and Wei, arXiv:cond-mat/0403409), while its gaps are usually too narrow, and its spin splittings have had only one test against measurement (Sakano et al., arXiv:1205.3005)."}, "notes": ["The bands, and so the gap, were made self-consistent with spin–orbit coupling, with no atom moved.", "Coordinates of k are in the reciprocal axes of the conventional cell.", "The remaining notes are on the crystal's structure and ground state.", "In a crystal of molecules, the gap in r²SCAN+rVV10 was typically 35 to 45% narrower than by G₀W₀ in our tests."], "caution": "Some of these results are doubtful; see the notes after them.", "structure": {"cell": {"a": 5.751, "b": 7.304, "c": 17.127, "beta": 92.87}, "sites": [["N", "2a", 0.0747, 0.0025, 0.2038], ["H", "2a", -0.0086, 0.4395, 0.543], ["H", "2a", 0.0054, 0.8094, 0.8842], ["H", "2a", 0.0915, 0.2778, 0.853], ["H", "2a", 0.129, 0.254, 0.9839], ["H", "2a", 0.1498, 0.2645, 0.3396], ["H", "2a", 0.1081, 1.0116, 0.5849], ["H", "2a", 0.1726, 0.6618, 0.2541], ["H", "2a", 0.2483, 0.5718, 0.1627], ["H", "2a", 0.2463, 0.6792, 0.4619], ["H", "2a", 0.2836, 0.4788, 0.8027], ["H", "2a", 0.2715, 0.2985, 0.6588], ["H", "2a", 0.3046, 0.9513, 0.3493], ["H", "2a", 0.3215, 0.1861, 0.4723], ["H", "2a", 0.38, 0.97, 0.8668], ["H", "2a", 0.4174, 0.7502, 0.2072], ["H", "2a", 0.387, 0.5808, 0.0162], ["H", "2a", 0.4726, 0.0298, 0.1153], ["H", "2a", 0.4378, 0.2446, 0.2377], ["H", "2a", 0.4561, 0.5022, 0.352], ["Fe", "2a", 0.3052, 0.6703, 0.6255], ["C", "2a", 0.0311, 0.7973, 0.6733], ["C", "2a", 0.034, 0.8252, 0.0091], ["C", "2a", 0.0836, 0.8379, 0.1555], ["C", "2a", 0.1104, 0.8565, 0.9345], ["C", "2a", 0.129, 0.5541, 0.7802], ["C", "2a", 0.1655, 0.8832, 0.0751], ["C", "2a", 0.1675, 0.9269, 0.6335], ["C", "2a", 0.1739, 0.4699, 0.5538], ["C", "2a", 0.18, 0.7107, 0.7319], ["C", "2a", 0.2408, 0.6967, 0.1975], ["C", "2a", 0.308, 0.5964, 0.5109], ["C", "2a", 0.3204, 0.9461, 0.925], ["C", "2a", 0.3228, 0.3943, 0.6147], ["C", "2a", 0.3729, 0.9774, 0.0648], ["C", "2a", 0.3997, 0.9219, 0.6671], ["C", "2a", 0.4095, 0.7878, 0.7275], ["C", "2a", 0.4512, 0.0077, 0.9904], ["C", "2a", 0.4518, 0.9742, 0.3901], ["C", "2a", 0.4611, 0.0991, 0.4544]], "relaxed_in": "r²SCAN+rVV10", "starting_structure": "a measured one from the Crystallography Open Database"}, "values": {"r²SCAN_gap_without_the_coupling_eV": 2.88, "r²SCAN_gap_with_the_coupling_eV": 2.87, "valence_top_at": "Γ", "conduction_bottom_at": "zone-boundary point k = (0.5, 0, 0)", "valence_spin_splitting_meV": 0, "valence_spin_splitting_coefficient_α_eV_Å": "under 0.05", "conduction_spin_splitting_meV": 0, "conduction_spin_splitting_coefficient_α_eV_Å": "under 0.05"}, "ground_state": {"method": "r²SCAN+rVV10", "program": "dft", "energy_above_hull_meV_per_atom": 175, "magnetic_order": "none"}, "notes_on_the_results": {"notes": ["Without the coupling, the valence edge at Γ has three levels within 90 meV. With it, the second pair of levels there lies 56 meV lower than the first, and the third 129 meV lower. The closest fit to one threefold level has a split-off energy of 81 meV. That doesn't count as a value, since without the coupling another level lies only 11 meV beyond them, and may be among those pairs.", "Without the coupling, the conduction edge isn't a threefold level that lies clear of the other bands, so it gets no split-off energy.", "Spins at the valence edge: the band's two branches lie within 1 meV of each other. Near Γ they have no splitting that is linear in k, or one with a coefficient under 0.05 eV Å. The fit gives about 0.017, which is too small to be resolved here.", "Spins at the conduction edge: the band's two branches lie within 1 meV of each other. Near the zone-boundary point k = (0.5, 0, 0) they have no splitting that is linear in k, or one with a coefficient under 0.05 eV Å. The fit gives about 0.006, which is too small to be resolved here.", "The remaining notes are on the crystal's structure and ground state.", "Its volume ends 7% smaller than in the measured structure from which it began. The calculation leaves out thermal and zero-point expansion."]}, "run_times": {"this_property": ["r²SCAN single point, 2 runs (80 atoms): 20 s (12 k-points) and 22 s (60 k-points) on 16 vCPUs.", "r²SCAN single point with band energies, 3 runs (80 atoms, 12 k-points): from 18 s (bands at 11 k-points) to 56 s (bands at 57 k-points) on 16 vCPUs, summing to 1.9 min.", "r²SCAN+SOC single point with band energies (80 atoms, 12 k-points, with a search for the band edges over many further k-points): 3.3 min on 16 vCPUs (AMD EPYC).", "Together these used 93 vCPU-minutes."]}}